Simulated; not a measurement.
{"formula": "LaPt3In3", "space_group": "P6_3/m", "property": "plasma frequency and Fermi velocity", "method": {"name": "r²SCAN", "program": "The DFT code and BoltzTraP2 26.3.1", "known_error": "In our tests on 28 metals, its plasma frequencies missed the measured ones by 13% in the median and were mostly too high, most of all in the magnets Fe and FeSn, at 1.7 and 2.6 times the measured."}, "notes": ["BoltzTraP2 interpolated the bands from 4089 irreducible k-points. The sums over the Fermi surface are at 300 K, without spin–orbit coupling. The plasma frequency is Drude's, unscreened. All electrons are taken to have one mean free path λ, which isn't calculated. Correlations that make electrons heavier are left out."], "values": {"plasma_frequency_eV": 3.03, "rms_fermi_velocity_1e5_m_per_s": 3.86, "resistivity_times_mean_free_path_1e-16_ohm_m2": 23.3, "lowest_plasma_frequency_eV": 2.55, "highest_plasma_frequency_eV": 3.8, "resistivity_times_mean_free_path_along_best_axis_1e-16_ohm_m2": 16.4, "resistivity_times_mean_free_path_along_worst_axis_1e-16_ohm_m2": 29.3}, "structure": {"cell": {"a": 9.097, "c": 4.509}, "sites": [["La", "2c", "1/3", "2/3", 0.25], ["Pt", "6h", 0.4381, 0.0505, 0.25], ["In", "6h", 0.2994, 0.2498, 0.25]], "relaxed_in": "r²SCAN", "starting_structure": "a calculated one from the Alexandria database"}, "ground_state": {"method": "r²SCAN", "program": "dft", "energy_above_hull_meV_per_atom": 92, "magnetic_order": "none"}, "notes_on_the_results": {"notes": ["The plasma frequency is 2.55 eV in the ab plane and 3.80 along c, with a root mean square of 3.03. On their own k-mesh, these sums have 0.54 states per eV and atom at the Fermi level.", "The resistivity times λ is 29.3 × 10⁻¹⁶ Ω m² in the ab plane and 16.4 along c, with a harmonic mean of 23.3."]}, "run_times": {"this_property": ["r²SCAN single point with band energies, 15 runs (14 atoms, 225 k-points): from 16 s (bands at 30 k-points) to 2.2 min (bands at 1,022 k-points) on 16 vCPUs, summing to 16 min.", "BoltzTraP2, band interpolation and Boltzmann transport, 5 runs (14 atoms, 8 bands): from 3 s (30 irreducible k-points) to 13 s (1,428 irreducible k-points) on 4 vCPUs (AMD EPYC), summing to 27 s.", "BoltzTraP2, band interpolation and Boltzmann transport (14 atoms, 8 bands, 4,089 irreducible k-points): 69 s on 32 vCPUs (AMD EPYC).", "Together these used 4.8 vCPU-hours."]}}